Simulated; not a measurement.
{"formula": "ThS", "space_group": "Fm-3m", "property": "optical response and colour of a metal", "method": {"name": "r²SCAN", "program": "dft", "known_error": "In our tests on 21 metals, its reflectance near 633 nm missed the measured one by 4 percentage points in the median, but by 19 to 28 in copper, TiN and AuAl₂, and in an earlier test by 38 in VN."}, "notes": ["The spectrum is that of independent particles, without local fields or spin–orbit coupling. The free electrons' damping isn't calculated, but taken as 0.1 eV. The transitions between bands are smeared by 0.1 eV, and their lifetimes, which would smooth peaks and dips, are left out.", "A reflectance is a flat surface's at normal incidence, and the colour is that of its mirror reflection in daylight. They and ε are means over polarisations. The film is free-standing and has that mean ε, and the sunlight is AM1.5G. The sphere is far smaller than the wavelength, and a value for a range is a mean over photon energy. The dip is the lowest clear local minimum from 390 to 750 nm, and its place is only rough.", "The lowest plasmon is taken as the first energy at which ε₁ rises through zero with an ε₂ under 2, or under 5 if that zero is sharp. The strongest peak of energy loss can lie far higher. Over 8 eV ε₁ often grazes zero, so the plasmon can be many eV wide, and another zero could have counted. Its energy hasn't been tested against measurement."], "values": {"unscreened_plasma_energy_of_free_electrons_eV": 5.83, "lowest_plasmon_eV": 13.59, "interband_onset_eV": null, "reflectance_percent": {"450 nm": 38, "550 nm": 74, "633 nm": 80, "650 nm": 81}, "permittivity_at_633_nm": {"ε1": -12, "ε2": 5.5}, "dip_in_reflectance": {"wavelength_nm": 400, "reflectance_percent": 18}, "interband_ε2": {"0.5 eV": 23, "0.75 eV": 11, "1 eV": 69, "1.25 eV": 25, "1.5 eV": 12, "2 eV": 4.8, "3 eV": 2.8, "5 eV": 1.5}, "plasmonic_quality_−ε1/ε2_at_633_nm": 2.2, "colour_CIELAB": {"L*": 88, "a*": -6, "b*": 30, "C*": 31}, "sunlight_absorbed_by_an_opaque_piece_percent": 27, "daylight_through_a_10_nm_film_percent": 57, "absorption_of_a_small_sphere_in_water_um2_per_um3": {"400 to 700 nm": 45, "700 to 1350 nm": 2.7}, "mean_interband_ε2_from_800_to_2500_nm": 28}, "structure": {"cell": {"a": 5.723}, "sites": [["Th", "4a", 0, 0, 0], ["S", "4b", 0.5, 0.5, 0.5]], "relaxed_in": "r²SCAN", "starting_structure": "a measured one from the Crystallography Open Database"}, "ground_state": {"method": "r²SCAN", "program": "dft", "energy_above_hull_meV_per_atom": 0, "magnetic_order": "none"}, "notes_on_the_results": {"notes": ["The mean ε₁ first rises through zero at 0.86 eV, but with an ε₂ of 39 that is too damped to count as a plasmon. The lowest zero that is sharp, or has little loss, is the plasmon at 13.59 eV.", "Up to 8 eV, the mean ε₂ of the transitions between bands has local peaks of 69 at 1.0 eV, 6.9 at 3.7 eV and 11 at 6.3 eV. It is already over 1 at 0.3 eV, the lowest energy that is looked at, so no onset is given. A clear window, in which it stays under 1 just above the plasmon, is looked for only where the plasmon lies under 5 eV.", "Between 0.5 and 5 eV, a small sphere of it in water absorbs with its most prominent peak at 2.57 eV, where its cross-section for each volume is 95 μm² per μm³ and ε is −3.3 + 2.9i. The sphere's plasmon needs ε₁ near −3.5 and a small ε₂."]}, "run_times": {"this_property": ["r²SCAN single point with independent-particle optics (2 atoms, 11×11×11 k-mesh, 26 empty bands): 16 s on 4 vCPUs (AMD EPYC)."]}}